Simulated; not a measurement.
{"formula": "Ag2HgGeTe3Se", "space_group": "Cm", "property": "point defect", "of": {"defect": "Se vacancy"}, "method": {"name": "DD-RSH-CAM supercell at one k-point, with the atoms held where r²SCAN+rVV10 left them after a search in PBEsol, and corrected for its size", "program": "VASP 6.6.1, with our DFT code for the band gap and the permittivities, and pydefect 0.10.1 for the correction", "known_error": "Seven anion vacancies' levels were 0.2 eV from measured ones on average."}, "notes": ["Those differ slightly, which adds to the error of any difference between the runs, and can by itself fail a check.", "The remaining notes are on the crystal's structure and ground state.", "The ground state's two gaps alone don't show whether spin–orbit coupling has inverted the bands.", "r²SCAN+rVV10 puts Cu's and Ag's filled d levels too high, so such a compound's gap is typically 0.6 to 1.1 eV too narrow, and can close.", "With spin–orbit coupling a gap in r²SCAN+rVV10 is usually too narrow, unless the bands are inverted, so it needn't be nearer the real one than the gap without."], "caution": "Some of these results are doubtful; see the notes after them.", "values": {"host_band_gap_eV": 0.62, "stable_charges": [0], "further_charges_may_be_stable": true, "transition_levels": []}, "structure": {"cell": {"a": 8.814, "b": 8.83, "c": 7.515, "beta": 125.11}, "sites": [["Ag", "4b", 0, 0.2282, 0], ["Hg", "2a", 0.5667, 0, 0.4969], ["Ge", "2a", 0.0344, 0, 0.4705], ["Te", "2a", 0.6693, 0, 0.2061], ["Te", "4b", 0.1261, 0.2315, 0.7309], ["Se", "2a", 0.1574, 0, 0.2616]], "relaxed_in": "r²SCAN+rVV10", "starting_structure": "a calculated one from the Open Quantum Materials Database"}, "ground_state": {"method": "r²SCAN+rVV10", "program": "our DFT code", "energy_above_hull_meV_per_atom": 27, "magnetic_order": "none"}, "notes_on_the_results": {"notes": ["Charges from +2 to 0 were calculated, in a supercell of 48 atoms whose images lie 11.6 Å apart. There, at one mean-value k-point, away from Γ, VASP relaxed six defect structures with PBEsol, and then, with r²SCAN+rVV10, the best at each charge that the defect held. A relaxation stops, often at its first step in the second functional, once it is predicted to gain under 4 meV more in the first or 8 meV in the second, and that gain is counted. One that runs out of steps may have up to 50 meV left. The size correction (after Kumagai and Oba) uses a static permittivity taken as 13.0 to 16.6 by axis. In our DFT code's perturbation theory with r²SCAN a polar vibration is too near zero in frequency to fix the permittivity, and that vibration is taken as real and very soft. That functional gives this crystal a direct gap of only 0.18 eV, so the permittivity is a rough one, from a coarse k-mesh that avoids the points of high symmetry.", "VASP then ran DD-RSH-CAM on one of the defect's structures and on the perfect cell, with the atoms held. Those are the states that were stable in r²SCAN or might become so, and the hybrid hasn't tested any other charge. The valence-band top is the perfect cell's highest level, moved by r²SCAN's step from its k-point to the true top, and the gap of 0.6 eV is DD-RSH-CAM's by our DFT code. These values leave out spin–orbit coupling, which narrows the ground state's gap by 0.11 eV. DD-RSH-CAM's share of exact exchange falls from 100% at short range to 7% at long range, which is the inverse of the crystal's electronic permittivity, and is half way between at 0.4 Å.", "The defect is neutral at every Fermi level, with no level found in the gap. No positive state was found to be stable in the gap. No negative state was found to be stable in the gap.", "Counting from the valence-band top, the study from r²SCAN+rVV10's energies, in HSE06's gap of 0.5 eV, has no level in the gap.", "At a charge of 0, its nearest Ge (at first 2.37 Å away) moves about 0.45 Å inwards, and its 2 nearest Ag (at first 2.59 Å away) move about 0.6 Å outwards.", "No run was made at a negative charge, since the search stops where PBEsol shows no level of the defect's own for more electrons, so such a state isn't ruled out.", "The remaining notes are on the crystal's structure and ground state.", "The crystal's relaxation moved far from the starting structure."]}, "run_times": {"this_property": ["Our DFT code, r²SCAN DFPT permittivity and Born charges with their ground state (8 atoms, 180 k-points, 9×9×9 k-mesh for the density and further k-points of its own for the field's response): 3.2 min on 16 vCPUs (AMD EPYC).", "Our DFT code, RPA@r²SCAN dielectric matrix at one q-point with its ground state (8 atoms, 2 k-points, 998 empty bands, 150 eV screening cutoff): 13 s on 16 vCPUs (AMD EPYC).", "Our DFT code, DD-RSH-CAM single point, 2 runs (8 atoms, 75 k-points): 3.0 to 4.0 min each on 16 vCPUs (AMD EPYC).", "Our DFT code, DD-RSH-CAM's screened stand-in single point with band energies, 2 runs (8 atoms, 75 k-points): 4.1 min (bands at 5 k-points) and 5.6 min (bands at 2 k-points) on 16 vCPUs (AMD EPYC).", "Our DFT code, r²SCAN single point, 2 runs (8 atoms): 5 s (36 k-points) and 20 s (180 k-points) on 4 vCPUs.", "Our DFT code, r²SCAN single point with band energies, 3 runs (8 atoms): from 15 s (100 k-points, bands at 5 k-points) to 36 s (100 k-points, bands at 146 k-points) on 4 vCPUs, summing to 66 s.", "Our DFT code, r²SCAN single point with band energies (8 atoms, 100 k-points, bands at 5 k-points): 3 s on one H100 GPU.", "Our DFT code, HSE06 single point with band energies, 2 runs (8 atoms, 75 k-points): 1.9 min (bands at 2 k-points) and 3.6 min (bands at 5 k-points) on 16 vCPUs (AMD EPYC).", "Our DFT code, HSE06 single point (8 atoms, 75 k-points): 72 s on 16 vCPUs (AMD EPYC).", "Our DFT code, r²SCAN DFPT permittivity and Born charges with their ground state (8 atoms, 32 k-points): 5.5 min on 4 vCPUs (AMD EPYC 9R45).", "Our DFT code, r²SCAN DFPT Γ-point phonons with their ground state (8 atoms, 32 k-points): 24 min on 4 vCPUs (AMD EPYC 9R45).", "pydefect, finite-size charge corrections, 3 runs: 2 s each on 4 vCPUs, summing to 6 s.", "Its runs, timed or not, include those on the perfect crystal, and the semilocal search for the defect's structures."]}}